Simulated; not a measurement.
{"formula": "Sc2AgZn", "space_group": "Fm-3m", "property": "Bader charges", "method": {"name": "r²SCAN, with Bader's analysis of the density", "program": "our DFT code", "known_error": "In our tests on over 100 crystals, our DFT code's and VASP's mean charges of an element differed by 0.01 e in the median, and by about 0.3 e at most, in perchlorates, where our DFT code's match a calculation with all the electrons."}, "notes": ["A Bader charge is not an oxidation state: in a salt it's usually smaller, and in an alloy it also counts how the atoms share the space.", "Our own script averages the atoms' charges, and gives any maximum of the density on a bond between two like atoms of a non-metal or metalloid to those atoms.", "Electrons between the atoms, as in an electride, count as an atom's unless the density has a maximum there."], "values": {"mean_charges_e": {"Sc": 1.51, "Ag": -1.68, "Zn": -1.34}, "mean_basin_volumes_Å3": {"Sc": 12.2, "Ag": 28.1, "Zn": 24.6}}, "structure": {"cell": {"a": 6.757}, "sites": [["Sc", "8c", 0.25, 0.25, 0.25], ["Ag", "4a", 0, 0, 0], ["Zn", "4b", 0.5, 0.5, 0.5]], "relaxed_in": "r²SCAN", "starting_structure": "a calculated one from the Materials Project"}, "ground_state": {"method": "r²SCAN", "program": "our DFT code", "energy_above_hull_meV_per_atom": 13, "magnetic_order": "none"}, "run_times": {"this_property": ["Our DFT code, r²SCAN single point with Bader charges (4 atoms, 14×14×14 k-mesh): 10 s on 4 vCPUs (AMD EPYC)."]}}